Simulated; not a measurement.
{"formula": "MoGa4", "space_group": "Im-3m", "property": "orbital make-up of the electronic states", "method": {"name": "r²SCAN, with Löwdin's projections of the states", "program": "our DFT code", "known_error": "In our tests on 61 crystals, our DFT code and VASP agreed within 0.05 eV on a centre and 1 point on a share nine times in ten, but another choice of orbitals often changes a share by 10 to 60% of itself, and typically moves a centre by 0.1 eV, or by 0.3 for an early metal's d and 0.7 for a metal's p."}, "notes": ["Our DFT code projects the states on free atoms' orbitals, made orthogonal by Löwdin's method, and our own script averages over energy, so counts and shares are approximate.", "A shell's centre is the mean energy of the middle 80% of its filled states, over all its element's atoms, and its marks are the means around their 10% and 90% points. Its count includes its share of the bonds, so a formally empty shell has one too.", "Energies are from the Fermi level, and states are counted down to −17 eV. A shell may have gaps between its marks, so its centre is a mean and needn't be a level. Weight in a distant band can pull a mark far out, and the centre too.", "Densities of states are of both spins, and are converged to about 5%, except beside narrow peaks and in dips. Those at the Fermi level are averaged over about 0.1 eV, so beside a steep edge they take in its tail.", "The rest of the states lies in shells that aren't named, such as most elements' outer s, or in no orbital, as between the atoms. Most metals' empty p shells aren't projected on, so their neighbours' counts and shares take in part of that weight."], "caution": "The crystal's structure or ground state is in some doubt; see the notes after the results.", "structure": {"cell": {"a": 5.835}, "sites": [["Mo", "2a", 0, 0, 0], ["Ga", "8c", 0.25, 0.25, 0.25]], "relaxed_in": "r²SCAN", "starting_structure": "a calculated one, made by putting other elements into a structure from the Materials Project or the Crystallography Open Database and relaxing it with the learned potential PET-OMat"}, "values": {"filled_shells": {"Mo 4d": {"electrons_per_atom": 5.7, "centre_eV": -1.74, "lower_mark_eV": -4.8, "upper_mark_eV": -0.6}, "Ga 4s": {"electrons_per_atom": 1.1, "centre_eV": -5.55, "lower_mark_eV": -8.2, "upper_mark_eV": -2.6}, "Ga 4p": {"electrons_per_atom": 1.8, "centre_eV": -2.59, "lower_mark_eV": -6.9, "upper_mark_eV": -0.6}}, "states_at_the_fermi_level_per_eV_per_atom": 0.042, "mean_states_per_eV_per_atom_in_ranges_from_the_fermi_level": {"−1.5 to 0 eV": 0.85, "−0.3 to 0 eV": 0.11, "0 to 0.3 eV": 0.025, "0 to 1.5 eV": 0.1}, "shares_at_the_fermi_level_percent": {"Mo 4d": 52, "Ga 4p": 43, "Ga 4s": 2, "the rest": 3}, "states_at_the_fermi_level_per_eV_per_atom_of_its_element": {"Mo 4d": 0.11, "Ga 4s": 0.001, "Ga 4p": 0.023}}, "ground_state": {"method": "r²SCAN", "program": "our DFT code", "energy_above_hull_meV_per_atom": 0, "magnetic_order": "none"}, "notes_on_the_results": {"notes": ["Within 1.5 eV of the Fermi level the density of states, per eV and atom and averaged over about 0.1 eV, is highest (1.30) at −0.70 eV. It stays above half of that from −1.83 to −0.43 eV, which reaches beyond those 1.5 eV. Within 1.5 eV of the Fermi level it is lowest (0.024) at +0.10 eV.", "The remaining notes are on the crystal's structure and ground state.", "Learned potentials relaxed some other structures of this formula and put them higher, and DFT didn't calculate them, so one may still be lower.", "The ground state's bands, in r²SCAN, touch or overlap only slightly, and that functional can close a real gap."]}, "run_times": {"this_property": ["Our DFT code, r²SCAN single point with density of states (5 atoms, 9×9×9 k-mesh, 16×16×16 k-mesh for the density of states): 17 s on 4 vCPUs (AMD EPYC)."]}}